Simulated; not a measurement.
{"formula": "HfNbNiGe2", "space_group": "C2/m", "property": "electric field gradients and quadrupole couplings", "method": {"name": "r²SCAN", "program": "our DFT code", "known_error": "In our tests on 74 crystals, 83 quadrupole couplings of various elements lay typically 10% from the measured ones, and within 25% four times in five, though small ones can be far off."}, "notes": ["The gradients are for atoms at rest. Vzz is the tensor's principal value of largest size. A coupling is the size of eQVzz/h, for the isotope's tabulated quadrupole moment Q (Stone, IAEA, INDC(NDS)-0833, 2021). A site's number counts its element's sites in the structure's order.", "Spin–orbit coupling is left out, which can move the gradients at and beside Hf. In our tests it moved some heavy elements' by next to nothing, and Bi's in Bi₂Se₃ by over half.", "The gradient at Ni is less sure than the known error says. In our repeats of gradients over 0.3 × 10²¹ V/m² that passed our other checks, our DFT code's and VASP's sizes differed by over a quarter at 17 of 48 sites of Ni and 12 of 44 of Ir, against 4% of all others."], "caution": "Some of these results are doubtful; see the notes after them.", "values": {"sites": {"Hf": {"Vzz_1e21_V_per_m2": -9.29, "asymmetry": 0.12, "isotope": "177Hf", "quadrupole_coupling_size_MHz": 757, "highest_NQR_line_MHz": 162}, "Nb": {"Vzz_1e21_V_per_m2": -4.73, "asymmetry": 0.68, "Vzz_axis": "at 33° to its shortest bond (to Ge)", "isotope": "93Nb", "quadrupole_coupling_size_MHz": 36.6, "highest_NQR_line_MHz": 5.86}, "Ni": {"Vzz_1e21_V_per_m2": 1.49, "asymmetry": 0.54, "isotope": "61Ni", "quadrupole_coupling_size_MHz": 5.84, "highest_NQR_line_MHz": 3.06}, "Ge1": {"Vzz_1e21_V_per_m2": 10.3, "asymmetry": 0.35, "isotope": "73Ge", "quadrupole_coupling_size_MHz": 48.7, "highest_NQR_line_MHz": 8.04}, "Ge2": {"Vzz_1e21_V_per_m2": 6.42, "asymmetry": 0.35, "isotope": "73Ge", "quadrupole_coupling_size_MHz": 30.4, "highest_NQR_line_MHz": 5.02}}}, "structure": {"cell": {"a": 9.646, "b": 3.898, "c": 9.461, "beta": 118.07}, "sites": [["Hf", "4i", 0.0082, 0, 0.1791], ["Nb", "4i", 0.1875, 0, 0.604], ["Ni", "4i", 0.2886, 0, 0.1594], ["Ge", "4i", 0.3468, 0, 0.9353], ["Ge", "4i", 0.4666, 0, 0.6124]], "relaxed_in": "r²SCAN", "starting_structure": "a calculated one from the Open Quantum Materials Database"}, "ground_state": {"method": "r²SCAN", "program": "our DFT code", "energy_above_hull_meV_per_atom": 61, "magnetic_order": "none"}, "notes_on_the_results": {"notes": ["By Löwdin's projections, Nb's d orbitals hold 4.38 electrons, and dxy + dx²−y² − (dxz + dyz)/2 − dz² is −0.15, with z along the axis of Vzz. These counts move charge from anions to cations, so they compare only between sites with like neighbours, and to about 0.03 electron. A positive imbalance makes Vzz more positive, but uneven p orbitals, which aren't counted, often outweigh it.", "At Hf, Ni, Ge1 and Ge2, a coarser mesh of k-points may change the gradient by up to a quarter, or by 0.04 × 10²¹ V/m² where it is small."]}, "run_times": {"this_property": ["Our DFT code, r²SCAN single point with electric field gradients, 2 runs (10 atoms): 38 s (1,200 k-points) and 65 s (2,688 k-points) on 16 vCPUs (Intel Xeon).", "Our DFT code, r²SCAN single point (10 atoms, 540 k-points): 26 s on 16 vCPUs (Intel Xeon).", "Together these used 34 vCPU-minutes."]}}